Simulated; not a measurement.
{"formula": "HfZrO4", "space_group": "P-1", "property": "a dopant's or impurity's charge states, levels and formation energy", "of": {"defect": "Se on O's site", "site": ["O", "2i", 0.4289, 0.167, 0.3435]}, "series": ["Guests on O's site in HfZrO4 (P-1)", "Se on O's site in different crystals"], "results": {"r²SCAN": {"method": {"name": "r²SCAN supercell at one k-point, searched from several starting structures in PBEsol, corrected for its size, and set against HSE06's band edges, with the energies of the states that are stable or nearly so from a larger supercell of 144 atoms", "program": "VASP 6.6.1 for the supercells and the alignment of the band edges, and our DFT code for the host's permittivities, gap in HSE06 and competing phases, with our own scripts for the search, the relaxations and the size correction", "known_error": "As it's run here, against 16 measured levels of s and p elements on a site (12 in Si or Ge), this method was 0.09 eV off on average, or 7% of the gap (34% at worst), where guessing mid-gap is 31% off. That passed our mark. It gave no value for 2 more. The tests of the method as it's run here weren't blind: the calculation, and our rules for which values count, were refined after results on those cases had been seen, though nothing was fitted to them. Formation energies were checked only for 8 interstitial 3d metals in Si, and were 0.43 eV (16%) from measured ones on average, and mostly too low.", "formation_energies": "They are VASP's, all lowered by 0.11 eV, which is our DFT code's difference from it on single points at a charge of 0, each with its own elements. That is because VASP's PAW files here are lighter. At a charge of +6 the shifted energy still lies about 0.23 eV above our DFT code's."}, "values": {"host_band_gap_in_HSE06_eV": 5.38, "stable_charges": [6, 4, 2, 0], "further_charges_may_be_stable": true, "transition_levels": [{"charges": "+6/+4", "above_valence_band_eV": 0.8, "below_conduction_band_eV": 4.58}, {"charges": "+4/+2", "above_valence_band_eV": 1.5, "below_conduction_band_eV": 3.88}, {"charges": "+2/0", "above_valence_band_eV": 2.23, "below_conduction_band_eV": 3.15}], "formation_energy_with_fermi_level_at_valence_band_top_eV": {"+6": -5.79, "+5": -4.59, "+4": -4.18, "+3": -2.48, "+2": -1.18, "+1": 1.28, "0": 3.27}, "formation_energy_with_fermi_level_in_mid_gap_eV": 3.27, "growth_for_these_energies": {"favours_the_defect": "most", "chemical_potentials_from_elements_at_0_K_eV": {"Se": -0.21, "O": -3.46}, "in_equilibrium_with": ["solid ZrSe₂ from the Materials Project", "solid ZrO₂ from the Materials Project"]}}, "bader_charges": {"method": "Bader's partition of r²SCAN's density in our DFT code, on VASP's structures and spins, in units of e. They are usually much smaller than formal charges.", "by_the_cell's_charge": {"+6": {"guest": 1.95, "atom_that_it_replaces": -1.33, "nearest_neighbours": [{"element": "O", "count": 4, "mean_charge": -1.21, "in_the_perfect_crystal": -1.34}]}, "+4": {"guest": 0.88, "atom_that_it_replaces": -1.33, "nearest_neighbours": [{"element": "O", "count": 3, "mean_charge": -1.21, "in_the_perfect_crystal": -1.33}]}, "+2": {"guest": -0.12, "atom_that_it_replaces": -1.33, "nearest_neighbours": [{"element": "O", "count": 2, "mean_charge": -1.22, "in_the_perfect_crystal": -1.33}]}, "0": {"guest": -1.03, "atom_that_it_replaces": -1.33, "nearest_neighbours": [{"element": "Hf", "count": 1, "mean_charge": 2.59, "in_the_perfect_crystal": 2.73}, {"element": "Zr", "count": 3, "mean_charge": 2.6, "in_the_perfect_crystal": 2.69}, {"element": "O", "count": 7, "mean_charge": -1.35, "in_the_perfect_crystal": -1.36}]}, "−2": {"guest": -1.19, "atom_that_it_replaces": -1.33, "nearest_neighbours": [{"element": "Hf", "count": 2, "mean_charge": 2.52, "in_the_perfect_crystal": 2.73}, {"element": "Zr", "count": 2, "mean_charge": 2.38, "in_the_perfect_crystal": 2.69}, {"element": "O", "count": 5, "mean_charge": -1.35, "in_the_perfect_crystal": -1.35}]}}}, "second_code": {"method": "Our DFT code repeated the stable states in r²SCAN as single points on VASP's structures and spins, with its own PAW files and its own energies of the elements. It then searched each for a lower electronic state, with the spin free and the atoms held. The structures, the band edges, any change in a larger supercell and any hydrogen-like estimate are taken from the first calculation, so those aren't checked.", "levels_above_valence_band": {"(+6/+4)": {"VASP_eV": 0.8, "dft_eV": 0.86, "difference_as_percent_of_the_gap": 1.2}, "(+4/+2)": {"VASP_eV": 1.5, "dft_eV": 1.53, "difference_as_percent_of_the_gap": 0.6}, "(+2/0)": {"VASP_eV": 2.23, "dft_eV": 2.25, "difference_as_percent_of_the_gap": 0.4}}, "formation_energy_from_the_elements_in_mid_gap": {"VASP_eV": 6.63, "dft_eV": 6.52}, "search_by_charge": {"+6": "It found no state more than 0.05 eV lower.", "+4": "It found no state more than 0.05 eV lower.", "+2": "It found no state more than 0.05 eV lower.", "0": "It found no state more than 0.05 eV lower.", "−2": "It found no state more than 0.05 eV lower."}}, "g0w0": {"method": "Our DFT code ran G₀W₀ from r²SCAN, without spin–orbit coupling, on the host's own cell, with a k-mesh of 3×3×3, and on the defect's closed shells, with the supercell's 72 sites and one k-point. A closed shell's quasiparticle gives the level with the atoms held, and our own code corrects that for the cell's size, taking its charge as a point. VASP's energy of the relaxation that follows is added where an electron leaves, and subtracted where one arrives. A level that takes several electrons at once is the mean of its steps. These levels weren't converged in the cell's size or checked against measurements, and a d or f level can depend strongly on the functional from which G₀W₀ starts.", "host's_gap_eV": 5.74, "levels": {"(+6/+4)": {"r²SCAN's_level_as_percent_of_HSE06's_gap": 15, "G₀W₀'s_level_above_its_valence_band_eV": 0.77, "as_percent_of_its_gap": 13, "steps": [{"from_charge": 6, "to_charge": 5, "G₀W₀'s_level_with_the_atoms_held_eV": 3.34, "change_in_a_larger_supercell_eV": 0.18}, {"from_charge": 4, "to_charge": 5, "G₀W₀'s_level_with_the_atoms_held_eV": -0.48, "change_in_a_larger_supercell_eV": -0.21}]}, "(+4/+2)": {"r²SCAN's_level_as_percent_of_HSE06's_gap": 28, "G₀W₀'s_level_above_its_valence_band_eV": 1.58, "as_percent_of_its_gap": 27, "steps": [{"from_charge": 4, "to_charge": 3, "G₀W₀'s_level_with_the_atoms_held_eV": 3.55, "change_in_a_larger_supercell_eV": -0.07}, {"from_charge": 2, "to_charge": 3, "G₀W₀'s_level_with_the_atoms_held_eV": 0.41, "r²SCAN's_relaxation_energy_eV": 0.87, "change_in_a_larger_supercell_eV": -0.01}]}, "(+2/0)": {"r²SCAN's_level_as_percent_of_HSE06's_gap": 41, "G₀W₀'s_level_above_its_valence_band_eV": 2.34, "as_percent_of_its_gap": 41, "steps": [{"from_charge": 2, "to_charge": 1, "G₀W₀'s_level_with_the_atoms_held_eV": 4.68, "r²SCAN's_relaxation_energy_eV": 2.0, "change_in_a_larger_supercell_eV": -0.01}, {"from_charge": 0, "to_charge": 1, "G₀W₀'s_level_with_the_atoms_held_eV": 1.11, "r²SCAN's_relaxation_energy_eV": 0.94, "change_in_a_larger_supercell_eV": -0.04}]}}}}, "HSE06": {"method": {"name": "HSE06 supercell at one k-point, with the atoms relaxed from where r²SCAN left them after a search in PBEsol, and corrected for its size, with r²SCAN's changes of energy in a larger supercell of 144 atoms", "program": "Our DFT code, after the semilocal runs in VASP 6.6.1, with our own scripts for the search, the relaxations and the size correction", "known_error": "As it's run here, against 18 measured levels of s and p elements on a site (13 in Si or Ge), this method was 0.08 eV off on average, or 9% of the gap (36% at worst), and mostly too high, where guessing mid-gap is 32% off. That passed our mark. The tests of the method as it's run here weren't blind: the calculation, and our rules for which values count, were refined after results on those cases had been seen, though nothing was fitted to them."}, "values": {"host_band_gap_eV": 5.45, "stable_charges": null, "transition_levels": [{"charges": "+6/+4", "above_valence_band_eV": 0.92, "below_conduction_band_eV": 4.53}, {"charges": "+4/+2", "above_valence_band_eV": 1.65, "below_conduction_band_eV": 3.8}, {"charges": "+2/0", "above_valence_band_eV": 2.33, "below_conduction_band_eV": 3.11}, {"charges": "0/-2", "above_valence_band_eV": null, "below_conduction_band_eV": null}]}}, "DD-RSH-CAM": {"method": {"name": "DD-RSH-CAM supercell at one k-point, with the atoms relaxed from where r²SCAN left them after a search in PBEsol, and corrected for its size, with r²SCAN's changes of energy in a larger supercell of 144 atoms", "program": "Our DFT code, after the semilocal runs in VASP 6.6.1, with our own scripts for the search, the relaxations and the size correction", "known_error": "As it's run here, against 16 measured levels of s and p elements on a site (13 in Si or Ge), this method was 0.10 eV off on average, or 10% of the gap (42% at worst), and mostly too high, where guessing mid-gap is 31% off. That passed our mark. It gave no value for 2 more. The tests of the method as it's run here weren't blind: the calculation, and our rules for which values count, were refined after results on those cases had been seen, though nothing was fitted to them."}, "values": {"host_band_gap_eV": 6.53, "stable_charges": null, "transition_levels": [{"charges": "+6/+4", "above_valence_band_eV": 1.66, "below_conduction_band_eV": 4.87}, {"charges": "+4/+2", "above_valence_band_eV": 2.38, "below_conduction_band_eV": 4.14}, {"charges": "+2/0", "above_valence_band_eV": 3.02, "below_conduction_band_eV": 3.5}, {"charges": "0/-2", "above_valence_band_eV": null, "below_conduction_band_eV": null}]}}}, "formation_energy_from_the_elements_in_mid_gap": {"about": "The guest comes from its element at 0 K, and any atom that it replaces returns to its own, so no compound limits their chemical potentials. The Fermi level is in the middle of HSE06's gap, and each method has its own lowest charge there. The elements have r²SCAN's structures and magnetic orders in each method, but for weak moments and moves worth under 0.05 eV, and any change that r²SCAN found in a larger supercell is added in each. Unless it's noted otherwise, the r²SCAN and rev-vdW-DF2 values are VASP's, shifted by our DFT code's difference from it on single points in r²SCAN. The HSE06 value comes from the same code and supercells as its levels, with no dispersion forces. The rev-vdW-DF2 value comes from single points in VASP on r²SCAN's structures and spins, at each charge within 0.5 eV of the lowest in r²SCAN. HSE06's and rev-vdW-DF2's formation energies haven't been checked against measurements.", "r²SCAN": {"program": "VASP, shifted towards our DFT code", "charge": 0, "energy_eV": 6.52}, "HSE06": {"no_value": "It isn't settled in this method."}, "rev-vdW-DF2": {"program": "VASP, shifted towards our DFT code", "charge": 0, "energy_eV": 6.38}, "agreement": {"on_the_sign": "they agree", "spread_eV": 0.14, "spread_as_percent_of_the_mean_size": 2}}, "explaining_quantities": {"about": "These are for the first supercell, and the charges that came out stable, except those whose energy is only an estimate. Each functional relaxes from the last one's structure, and stops once it's predicted to gain under 8 meV more (16 in r²SCAN, after its first step), so distances may be a few hundredths of an Å off its own minimum, or still the last one's. One k-point can split bonds that should be equal, by as much as 6% for a soft centre in a narrow gap, and so a splitting of that size doesn't show a real distortion. A guest's move off its site may be false too. Orbitals are Kohn–Sham ones at the supercell's one k-point, which misses the band edges, and count from that functional's own valence-band top with no correction for the cell's charge, so they aren't transition levels. The nearest atoms needn't all be bonded.", "host_band_edges_on_r²SCAN's_structure_with_the_mean_potentials_aligned": {"r²SCAN": {"valence_band_top_eV": 0.0, "conduction_band_bottom_eV": 4.29}, "HSE06": {"valence_band_top_eV": -0.7, "conduction_band_bottom_eV": 4.68}}, "host_static_permittivity_in_r²SCAN_principal_values": [15.5, 19.6, 21.4], "r²SCAN": {"moments_and_shares": "within VASP's atomic spheres", "nearest_atoms_of_the_replaced_atom_Å": {"Hf": [2.04], "Zr": [2.07, 2.15], "O": [2.54]}, "by_charge": {"+6": {"nearest_atoms_Å": {"O": [1.86, 1.89]}, "guest_off_its_site_Å": 1.84, "largest_move_of_a_host_atom_Å": 0.77, "the_cell's_moment_μB": 0, "highest_filled_orbital": {"eV": -0.16, "percent_on_the_guest": 0}, "lowest_empty_orbital": {"eV": 3.06, "percent_on_the_guest": 31}}, "+4": {"nearest_atoms_Å": {"O": [1.93, 2.03], "Hf": [2.58]}, "guest_off_its_site_Å": 1.85, "largest_move_of_a_host_atom_Å": 0.42, "the_cell's_moment_μB": 0, "highest_filled_orbital": {"eV": 0.31, "percent_on_the_guest": 35}, "lowest_empty_orbital": {"eV": 2.88, "percent_on_the_guest": 29}}, "+2": {"nearest_atoms_Å": {"O": [1.99, 2.21], "Zr": [2.51, 2.64]}, "guest_off_its_site_Å": 1.44, "largest_move_of_a_host_atom_Å": 0.38, "the_cell's_moment_μB": 0, "highest_filled_orbital": {"percent_on_the_guest": 34}, "lowest_empty_orbital": {"eV": 3.57, "percent_on_the_guest": 29}}, "0": {"nearest_atoms_Å": {"Hf": [2.45], "Zr": [2.46, 2.66, 2.91], "O": [2.69, 2.76, 2.78, 2.83, 2.92, 2.92, 2.93, 3.04]}, "guest_off_its_site_Å": 0.83, "largest_move_of_a_host_atom_Å": 0.45, "the_cell's_moment_μB": 0, "highest_filled_orbital": {"eV": 1.03, "percent_on_the_guest": 43}, "lowest_empty_orbital": {"eV": 4.37, "percent_on_the_guest": 1}}, "-2": {"is_settled": false, "nearest_atoms_Å": {"Hf": [2.44, 2.71], "Zr": [2.54, 2.66], "O": [2.6, 2.66, 2.69, 2.79, 2.92]}, "guest_off_its_site_Å": 1.24, "largest_move_of_a_host_atom_Å": 0.69, "the_cell's_moment_μB": 0, "highest_filled_orbital": {"eV": 3.79, "percent_on_the_guest": 4}, "lowest_empty_orbital": {"eV": 4.49, "percent_on_the_guest": 0}}}}, "HSE06": {"moments_and_shares": "Hirshfeld's and Voronoi's, in our DFT code", "nearest_atoms_of_the_replaced_atom_Å": {"Hf": [2.05], "Zr": [2.06, 2.14], "O": [2.53]}, "by_charge": {"+6": {"is_settled": false, "nearest_atoms_Å": {"O": [1.85, 1.88]}, "guest_off_its_site_Å": 1.84, "largest_move_of_a_host_atom_Å": 0.82, "the_cell's_moment_μB": 0, "highest_filled_orbital": {"eV": -0.16, "percent_on_the_guest": 0}, "lowest_empty_orbital": {"eV": 4.33, "percent_on_the_guest": 27}}, "+4": {"is_settled": false, "nearest_atoms_Å": {"O": [1.91, 2.01], "Hf": [2.58]}, "guest_off_its_site_Å": 1.85, "largest_move_of_a_host_atom_Å": 0.42, "the_cell's_moment_μB": 0, "highest_filled_orbital": {"eV": 0.54, "percent_on_the_guest": 38}, "lowest_empty_orbital": {"eV": 4.2, "percent_on_the_guest": 27}}, "+2": {"is_settled": false, "nearest_atoms_Å": {"O": [1.97, 2.2], "Zr": [2.53, 2.61]}, "guest_off_its_site_Å": 1.49, "largest_move_of_a_host_atom_Å": 0.38, "the_cell's_moment_μB": 0, "highest_filled_orbital": {"eV": 0.99, "percent_on_the_guest": 39}, "lowest_empty_orbital": {"eV": 4.9, "percent_on_the_guest": 28}}, "0": {"is_settled": false, "nearest_atoms_Å": {"Hf": [2.46], "Zr": [2.46, 2.66, 2.91], "O": [2.68, 2.76, 2.78, 2.83, 2.9, 2.92, 2.93, 3.04]}, "largest_move_of_a_host_atom_Å": 0.46, "the_cell's_moment_μB": 0, "highest_filled_orbital": {"eV": 1.3, "percent_on_the_guest": 48}, "lowest_empty_orbital": {"eV": 5.52, "percent_on_the_guest": 2}}, "-2": {"is_settled": false, "nearest_atoms_Å": {"Hf": [2.46, 2.69], "Zr": [2.54, 2.67], "O": [2.58, 2.65, 2.68, 2.79, 2.9, 3.06]}, "guest_off_its_site_Å": 1.27, "largest_move_of_a_host_atom_Å": 0.68, "the_cell's_moment_μB": 0, "highest_filled_orbital": {"eV": 4.38, "percent_on_the_guest": 7}, "lowest_empty_orbital": {"eV": 5.65, "percent_on_the_guest": 1}}}}, "DD-RSH-CAM": {"moments_and_shares": "Hirshfeld's and Voronoi's, in our DFT code", "nearest_atoms_of_the_replaced_atom_Å": {"Hf": [2.05], "Zr": [2.06], "O": [2.52]}, "by_charge": {"+6": {"is_settled": false, "nearest_atoms_Å": {"O": [1.83, 1.88]}, "largest_move_of_a_host_atom_Å": 0.87, "the_cell's_moment_μB": 0, "highest_filled_orbital": {"eV": -0.16, "percent_on_the_guest": 0}, "lowest_empty_orbital": {"eV": 5.47, "percent_on_the_guest": 26}}, "+4": {"is_settled": false, "nearest_atoms_Å": {"O": [1.91, 2.0], "Hf": [2.58]}, "guest_off_its_site_Å": 1.82, "largest_move_of_a_host_atom_Å": 0.42, "the_cell's_moment_μB": 0, "highest_filled_orbital": {"eV": 0.76, "percent_on_the_guest": 41}, "lowest_empty_orbital": {"eV": 5.28, "percent_on_the_guest": 26}}, "+2": {"is_settled": false, "nearest_atoms_Å": {"O": [1.91, 2.21], "Zr": [2.54, 2.59]}, "guest_off_its_site_Å": 1.55, "largest_move_of_a_host_atom_Å": 0.38, "the_cell's_moment_μB": 0, "highest_filled_orbital": {"eV": 1.23, "percent_on_the_guest": 42}, "lowest_empty_orbital": {"eV": 6.09, "percent_on_the_guest": 23}}, "0": {"is_settled": false, "nearest_atoms_Å": {"Zr": [2.47, 2.68, 2.91], "Hf": [2.49], "O": [2.67, 2.76, 2.76, 2.83, 2.89, 2.91, 2.93, 3.05]}, "guest_off_its_site_Å": 0.89, "largest_move_of_a_host_atom_Å": 0.48, "the_cell's_moment_μB": 0, "highest_filled_orbital": {"eV": 1.62, "percent_on_the_guest": 51}, "lowest_empty_orbital": {"eV": 6.59, "percent_on_the_guest": 2}}, "-2": {"is_settled": false, "nearest_atoms_Å": {"Hf": [2.46, 2.69], "Zr": [2.54, 2.67], "O": [2.6, 2.66, 2.7, 2.79, 2.89, 3.06]}, "guest_off_its_site_Å": 1.22, "largest_move_of_a_host_atom_Å": 0.64, "the_cell's_moment_μB": 0, "highest_filled_orbital": {"eV": 4.84, "percent_on_the_guest": 7}, "lowest_empty_orbital": {"eV": 6.73, "percent_on_the_guest": 1}}}}}, "structure": {"host": {"relaxed_in": "r²SCAN", "relaxed_by": "our DFT code", "cell": {"a": 5.133, "b": 5.204, "c": 5.312, "alpha": 89.89, "beta": 80.57, "gamma": 89.85}, "sites": [["Hf", "2i", 0.2229, 0.4587, 0.2084], ["Zr", "2i", 0.2246, 0.0427, 0.7095], ["O", "2i", 0.0505, 0.7554, 0.9784], ["O", "2i", 0.052, 0.7403, 0.4782], ["O", "2i", 0.4289, 0.167, 0.3435], ["O", "2i", 0.4318, 0.3345, 0.8447]], "starting_structure": "an ordered model of a disordered alloy, made by putting other elements into a structure from the Materials Project or the Crystallography Open Database and relaxing it with the learned potential PET-OMat"}, "defect_in_r²SCAN": {"supercell_vectors_Å": [[-6.006, 5.199, -5.218], [-6.042, -5.209, -5.214], [-3.35, 0.023, 10.493]], "the_16_nearest_atoms_from_the_guest_by_charge_Å": {"+6": [["O", 0.36, 1.53, 0.74], ["O", 1.62, -0.73, -0.05], ["O", -0.06, -0.67, 1.74], ["O", 0.06, 0.96, -1.62], ["Hf", -2.06, 0.01, -1.65], ["Hf", 1.95, 0.44, 1.86], ["O", -2.36, 1.38, -0.08], ["O", -2.67, -1.17, 0.07], ["Zr", -1.39, -2.43, 1.29], ["O", 2.82, 1.46, 0.04], ["Zr", 1.33, 2.69, -1.09], ["O", -0.88, -0.86, -3.06], ["O", 0.38, -3.21, 0.7], ["Zr", 1.36, -2.79, -1.17], ["O", 1.86, -1.23, -2.5], ["Zr", -1.39, 3.0, 1.16]], "+4": [["O", 0.23, 1.56, 0.9], ["O", -0.18, 1.07, -1.59], ["O", -0.07, -0.79, 1.87], ["Hf", -2.13, -0.01, -1.45], ["Hf", 1.86, 0.23, 1.85], ["O", 2.42, -1.26, 0.41], ["O", -2.5, 1.38, 0.06], ["O", 2.72, 1.34, 0.16], ["O", -2.77, -1.22, 0.25], ["Zr", 1.26, 2.61, -0.92], ["O", 1.79, -1.24, -2.2], ["O", -0.94, -0.95, -2.86], ["Zr", -1.44, -2.44, 1.44], ["Zr", 1.38, -2.83, -0.91], ["O", 0.34, -3.3, 0.88], ["Zr", -1.43, 2.96, 1.32]], "+2": [["O", -0.33, 1.52, -1.24], ["O", 0.68, -2.06, 0.44], ["Zr", 2.21, -0.52, 1.06], ["Zr", -1.62, -0.16, -2.07], ["Hf", -1.23, 2.32, 0.59], ["O", 0.15, -1.3, -2.39], ["O", 2.63, 1.02, -0.37], ["O", -2.27, -1.63, -0.62], ["O", -2.72, 1.05, -0.42], ["O", -1.67, -1.59, 2.01], ["O", 0.66, 3.07, 0.42], ["O", -2.03, 1.12, 2.22], ["O", 1.15, -1.02, 2.86], ["Hf", 1.48, 2.57, -1.57], ["Hf", -1.12, -3.11, 0.62], ["Zr", -0.65, -0.11, 3.31]], "0": [["Hf", -1.03, 2.22, -0.16], ["Zr", 2.32, -0.76, 0.35], ["Zr", -0.43, -0.25, 2.62], ["O", 1.08, -2.45, -0.23], ["O", -2.01, 0.98, 1.63], ["O", -0.31, 1.6, -2.25], ["O", -1.56, -1.88, 1.44], ["Zr", -1.28, -0.19, -2.61], ["O", -2.56, 0.93, -1.06], ["O", 1.36, -1.24, 2.27], ["O", -2.02, -1.72, -1.26], ["O", 2.73, 0.82, -1.06], ["O", 0.82, 2.99, -0.35], ["Zr", -3.06, -0.63, 0.39], ["O", 0.48, -1.28, -2.88], ["Hf", -0.83, -3.24, -0.04]], "-2, not settled": [["Hf", -2.07, 0.6, -1.14], ["Zr", 1.13, -2.2, -0.6], ["O", 2.43, -0.57, 0.73], ["O", -0.06, -0.35, 2.63], ["Zr", -1.41, -1.62, 1.56], ["O", -0.44, 2.08, -1.65], ["Hf", 1.5, 0.9, 2.07], ["O", 1.81, -0.67, -2.02], ["O", 0.37, 2.53, 1.41], ["O", 0.27, -2.79, 1.23], ["O", -1.15, -0.1, -2.92], ["O", -3.08, -0.47, 0.62], ["Zr", 1.02, 3.06, -0.58], ["O", -2.55, 2.04, 0.36], ["O", 2.67, 1.98, 0.4], ["Hf", 0.58, 0.96, -3.18]]}}}, "notes": {"on all the methods": ["Charges from +6 to −2 were calculated, in a supercell of 72 atoms whose images lie 9.5 Å apart. There, at one mean-value k-point, away from Γ, VASP relaxed 316 defect structures with PBEsol, and then, with r²SCAN, the best at each charge that the defect held. A relaxation stops, often at its first step in the second functional, once it is predicted to gain under 4 meV more in the first or 8 meV in the second (16 after its first step), and that gain is counted. One that runs out of steps may have up to 50 meV left. The size correction (after Kumagai and Oba) uses a static permittivity of 16 to 21 by axis. Of the structures in PBEsol, 100 began from random distortions on the reported site, at charges of +6, +5, +4, +3, +2, +1, 0, −1 and −2. Where PBEsol left other forms near the best there, the lowest few were relaxed in r²SCAN too. Last, 18 in PBEsol began from the best structure of a nearby charge. That stage found no clearly lower state that is counted. Since the first supercell's size can decide between close structures, two more of them, at charges of +6 and +4, were relaxed in r²SCAN in a larger one too. No clearly lower state came of that. Each of three sites of O had its own search through the charges. The numbers here are for the site O3, on which the defect costs least in r²SCAN, to within 0.1 eV, in mid-gap. Of the four sites that O has, only three were calculated.", "The levels on the other sites are only for information, and are from r²SCAN's energies in the first supercell, counted from HSE06's valence-band top. On O2 it costs 0.66 eV more in mid-gap, and has (+6/+4) at 0.70 eV; (+4/0) at 2.10 eV; (0/−1) at 4.99 eV. On O1 it costs 0.84 eV more in mid-gap, and has (+6/+5) at 0.09 eV; (+5/+4) at 0.72 eV; (+4/0) at 2.09 eV.", "No charge more positive than +6 was calculated, though it may reach one, so a level may be missing, and the formation energy too high.", "An electron that might trap itself beside it wasn't sought.", "Only the nearest neighbours are listed, so longer bonds may be left out.", "An element's sites are numbered in the order in which the structure lists them.", "Every value leaves out spin–orbit coupling, which in r²SCAN hardly changes the host's gap.", "The host was relaxed with its symmetry kept. On a coarser k-mesh that both codes took, VASP's gap with the supercell's PAW files differs from our DFT code's in HSE06 by −0.027 eV (−0.5%), and in DD-RSH-CAM by −0.047 eV (−0.7%). The conduction-band bottom is set by our DFT code's gap, so depths below it from VASP's cells would change by as much against VASP's own.", "DD-RSH-CAM's share of exact exchange comes from the electronic permittivity in r²SCAN, and wasn't made self-consistent. Fitted to the screening in the random-phase approximation on r²SCAN's bands, its inverse range is 1.49 Å⁻¹.", "The search can still miss a lower structure. In 91 settled defects of a random sample, twelve further random starting structures at each charge that they held lowered the least energy at some Fermi level by over 0.1 eV in 11, in r²SCAN's first supercell. The median of those falls was 0.4 eV (17% of the gap), and the largest 1.9 eV. Counting unstable charges too, 27 of 424 states fell by over 0.1 eV. This record's values include no such further random structures.", "To scale any error here, 0.1 eV is 1.9% of this crystal's gap in HSE06. The tests and other runs of ours that the methods' notes cite mostly used earlier builds of the programs."], "on r²SCAN": ["Aligned by the mean electrostatic potential, HSE06's valence-band top lies 0.70 eV below r²SCAN's, and its conduction-band bottom 0.39 eV above r²SCAN's, whose gap is 4.29 eV with the supercell's settings. Unless it is said below, a deep level stays put while those edges move, so its depth changes by that edge's shift.", "With r²SCAN, VASP also relaxed the states that are stable or nearly so in a larger supercell, of 144 atoms whose images lie 12.4 Å apart, and corrected them likewise. That changed their energies by +0.15 eV at +6, +0.32 eV at +5, +0.12 eV at +4, +0.05 eV at +3, +0.04 eV at +2, +0.03 eV at +1, −0.01 eV at 0, +0.14 eV at −1 and +0.12 eV at −2. The results include those changes, while the structures and the relaxation that follows a capture are the first cell's. Any other charge takes the change of the nearest one that was repeated. Counting from the valence-band top, the first cell alone gave (+6/+4) at 0.82 eV; (+4/+2) at 1.54 eV; (+2/0) at 2.25 eV; (0/−2) at 5.23 eV. Not all of that is settled.", "The level (+6/+4) takes more than one electron at once (negative U), and there the charge +5 lies 0.40 eV higher. The level (+4/+2) takes more than one electron at once (negative U), and there the charge +3 lies 0.20 eV higher. The level (+2/0) takes more than one electron at once (negative U), and there the charge +1 lies 0.24 eV higher.", "At a charge of 0, it has 1 Hf at 2.45 Å, 3 Zr at 2.46 to 2.91 Å and 7 O at 2.69 to 2.93 Å, where O had 1 Hf at 2.04 Å, 2 Zr at 2.06 to 2.15 Å and 5 O at 2.54 to 2.96 Å, and lies 0.8 Å off the site. At a charge of +2, it has 2 O at 1.99 to 2.21 Å, where O had 1 Hf at 2.04 Å and 2 Zr at 2.06 to 2.15 Å (of which 1 Hf is now 2.69 Å away and 2 Zr are now 2.51 to 3.37 Å away), and lies 1.4 Å off the site.", "Of that relaxation, 0.31 eV is the correction for the cell's size, mostly for the ions' polarisation beyond it. The motion and its forces are only those within the cell. By the forces that set off that motion, the phonons' mean energy is 41 meV, and so the Huang–Rhys factor is 49. That makes the band 0.68 eV wide at half its height in the cold, and 0.83 eV at 300 K. The two states' parabolas cross 0.10 eV up, which is the classical barrier to capture without light. Any error in HSE06's gap passes into these energies. That isn't among the levels above, since the state at a charge of +1 misses being stable by 0.24 eV where it comes nearest. Stiff modes rule the phonons' mean energy, so the Huang–Rhys factor is a lower bound. The electron is taken from its band's edge, though by this method it first traps itself in this crystal, by 0.17 eV, which would lower the zero-phonon line by as much. In our tests of an earlier version of this method in GaN, emission peaks were 0.15 to 0.9 eV too low, or 4 to 26% of its gap.", "At a charge of +6 the correction for the cell's size is 4.3 eV. It takes the charge as a point, and hasn't been tested here at so high a charge, so what rests on that state is less sure than usual.", "At a charge of −2, but for the move of the conduction-band bottom to HSE06's, electrons are bound hardly more deeply than in the perfect crystal, if at all, and may lie on the host. So that charge isn't counted. Whether a charge more negative than 0 is stable isn't known, since that turns on an energy that this method can't give.", "These numbers aren't settled, and are only for information. With the Fermi level at the valence-band top, the formation energy came out at 8.78 eV at a charge of −1 and 13.85 eV at −2. Counted from the valence-band top, the runs put the level (0/−2) at 5.29 eV.", "O₂ is taken as no richer than at 1000 K and 1 bar, and all else is at 0 K. With the Fermi level less than 1.05 eV above the valence-band top its energy is below zero, so it would form until it had pushed the Fermi level back.", "The size correction reaches 4.3 eV in the first supercell, so the energy at a charge of +6, +5 and +4 is less sure. HSE06 often makes so wide a gap too narrow, by a few tenths of an eV or, in the widest, by over 2 eV, so levels may lie further from one edge or both than is given, and one just inside the true gap may be missed. The edges' error also passes into the formation energies of charged states, and of those with a shallow or localised carrier.", "The chemical potentials rest on energies at 0 K in r²SCAN, by our DFT code, of the elements, the host and any competing phases, each relaxed within its symmetry and searched for lower magnetic states in small cells. Those phases were picked from lists of known and predicted crystals by earlier calculations and learned potentials' estimates, so one may have been missed. Unmeasured cells that seem to be only the host with a little of the guest weren't counted.", "The formation energy depends only on the difference between the two chemical potentials, and other pairs may give the same.", "Between the charges 0 and −2 this Se's Bader charge changes by only 0.16 e, so the carriers that make that difference probably lie mostly on the host's atoms."], "on HSE06": ["Our DFT code then relaxed the perfect cell and nine of the defect's structures in HSE06, on the same lattice. The perfect cell's atoms moved by up to 0.02 Å, which gained 0.10 eV, and the defect's structures were given the same moves beforehand. The valence-band top and the gap of 5.45 eV are HSE06's by our DFT code for the crystal's own cell, whose atoms were relaxed likewise, but on a k-mesh and with its symmetry kept. That widened the gap by 0.07 eV.", "The study in r²SCAN has these doubts. At a charge of −2, but for the move of the conduction-band bottom to HSE06's, electrons are bound hardly more deeply than in the perfect crystal, if at all, and may lie on the host. So that charge isn't counted. Whether a charge more negative than 0 is stable isn't known, since that turns on an energy that this method can't give. The hybrid started only from its structures, so a level beside a charge of −2 isn't settled here either.", "At each structure's end our DFT code searched for a lower electronic state, with the net spin free. The atoms were held in that search, so it can miss a state that is lower only once they have moved. For the states that count it found none more than 0.03 eV lower.", "With r²SCAN, VASP also relaxed the states that are stable or nearly so in a larger supercell, of 144 atoms whose images lie 12.4 Å apart, and corrected them likewise. That changed their energies by +0.15 eV at +6, +0.32 eV at +5, +0.12 eV at +4, +0.05 eV at +3, +0.04 eV at +2, +0.03 eV at +1, −0.01 eV at 0, +0.14 eV at −1 and +0.12 eV at −2. HSE06 wasn't run in that cell, and its energies at those charges are given the same changes. Any other charge takes the change of the nearest one that was repeated.", "As the Fermi level rises through the gap, the defect's charge seems to go from +6 to +4, then +2, then 0, then −2. (+6/+4) lies 0.92 eV above the valence-band top and 4.53 eV below the conduction-band bottom. It takes more than one electron at once (negative U), and there the charge +5 lies 0.60 eV higher. (+4/+2) lies 1.65 eV above the valence-band top and 3.80 eV below the conduction-band bottom. It takes more than one electron at once (negative U), and there the charge +3 lies 0.34 eV higher. (+2/0) lies 2.33 eV above the valence-band top and 3.11 eV below the conduction-band bottom. It takes more than one electron at once (negative U), and there the charge +1 lies 0.35 eV higher. (0/−2) isn't settled, and came out 5.41 eV above the valence-band top and 0.03 eV below the conduction-band bottom. It takes more than one electron at once (negative U), and there the charge −1 lies 0.19 eV higher.", "Counting from the valence-band top, the study from r²SCAN's energies, in HSE06's gap of 5.38 eV on r²SCAN's structure, has (+6/+4) at 0.80 eV; (+4/+2) at 1.50 eV; (+2/0) at 2.22 eV; (0/−2) at 5.29 eV. Not all of that study's levels are settled.", "At a charge of 0, it has 1 Hf at 2.46 Å, 3 Zr at 2.46 to 2.91 Å and 7 O at 2.68 to 2.93 Å, where O had 1 Hf at 2.05 Å, 2 Zr at 2.05 to 2.14 Å and 5 O at 2.53 to 2.96 Å, and lies 0.9 Å off the site. At a charge of +2, it has 2 O at 1.97 to 2.20 Å, where O had 1 Hf at 2.05 Å and 2 Zr at 2.05 to 2.14 Å (of which 1 Hf is now 2.69 Å away and 2 Zr are now 2.53 to 3.40 Å away), and lies 1.5 Å off the site. At a charge of −2, it has 2 Hf at 2.46 to 2.69 Å, 2 Zr at 2.54 to 2.67 Å and 5 O at 2.58 to 2.90 Å, where O had 1 Hf at 2.05 Å, 2 Zr at 2.05 to 2.14 Å and 3 O at 2.79 to 2.95 Å, and lies 1.3 Å off the site.", "The defect's own relaxation in HSE06 gained 0.04 eV at +6, 0.07 eV at +5, 0.04 eV at +4, 0.04 eV at +3, 0.06 eV at +2, 0.03 eV at +1, 0.02 eV at 0, 0.03 eV at −1 and 0.02 eV at −2.", "The following capture's numbers are only for information, and aren't settled, since one of its two states isn't counted as stable. At a charge of +2 the defect can capture an electron from the conduction-band bottom, which frees 2.77 eV. The atoms then move, by 5.4 amu^½ Å in mass-weighted distance, and give 2.12 eV to phonons, so the emission peaks at 0.64 eV. Of that relaxation, 0.31 eV is the correction for the cell's size, mostly for the ions' polarisation beyond it. The motion and its forces are only those within the cell. By the forces that set off that motion, the phonons' mean energy is 42 meV, and so the Huang–Rhys factor is 50. That makes the band 0.70 eV wide at half its height in the cold, and 0.86 eV at 300 K. The two states' parabolas cross 0.05 eV up, which is the classical barrier to capture without light. Any error in HSE06's gap passes into these energies. This capture is at the level (+2/+1), 2.68 eV above the valence-band top and 2.77 eV below the conduction-band bottom. That isn't among the levels above, since the state at a charge of +1 misses being stable by 0.35 eV where it comes nearest. In that state, with one unpaired electron and 48% of the atoms' spin on one Se, it has 8 O at 2.46 to 2.97 Å, 3 Zr at 2.50 to 2.94 Å and 1 Hf at 2.54 Å, where O had 1 Hf at 2.05 Å, 2 Zr at 2.05 to 2.14 Å and 3 O at 2.53 to 2.96 Å, and lies 1.1 Å off the site.", "That near the conduction-band bottom, and at so high a charge, (0/−2) may not lie in the gap at all, given the error of the correction for the cell's size. At a charge of +6 the correction for the cell's size is 3.0 eV. It takes the charge as a point, and hasn't been tested here at so high a charge, so what rests on that state is less sure than usual.", "HSE06 often makes so wide a gap too narrow, by a few tenths of an eV or, in the widest, by over 2 eV, so levels may lie further from one edge or both than is given, and one just inside the true gap may be missed."], "on DD-RSH-CAM": ["Our DFT code then relaxed the perfect cell and nine of the defect's structures in DD-RSH-CAM, on the same lattice. The perfect cell's atoms moved by up to 0.06 Å, which gained 0.20 eV, and the defect's structures were given the same moves beforehand. The valence-band top and the gap of 6.53 eV are DD-RSH-CAM's by our DFT code for the crystal's own cell, whose atoms were relaxed likewise, but on a k-mesh and with its symmetry kept. That widened the gap by 0.14 eV. DD-RSH-CAM's share of exact exchange falls from 100% at short range to 21% at long range, which is the inverse of the crystal's electronic permittivity, and is half way between at 0.3 Å. Where a band edge is made of d levels whose shell isn't full, DD-RSH-CAM's gap can be far too wide: by 1 to 3 eV in the monoxides from MnO to NiO (Liu et al., 2020, J. Phys.: Condens. Matter 32, 015502). In our tests it is 0.7 eV too wide in TiO₂, whose shell is empty, and in LiCoO₂, whose cobalt has no moment, it is 6.5 eV where HSE06 gives 4.2.", "The study in r²SCAN has these doubts. At a charge of −2, but for the move of the conduction-band bottom to HSE06's, electrons are bound hardly more deeply than in the perfect crystal, if at all, and may lie on the host. So that charge isn't counted. Whether a charge more negative than 0 is stable isn't known, since that turns on an energy that this method can't give. The hybrid started only from its structures, so a level beside a charge of −2 isn't settled here either.", "At each structure's end our DFT code searched for a lower electronic state, with the net spin free. The atoms were held in that search, so it can miss a state that is lower only once they have moved. For the states that count it found none more than 0.03 eV lower.", "With r²SCAN, VASP also relaxed the states that are stable or nearly so in a larger supercell, of 144 atoms whose images lie 12.4 Å apart, and corrected them likewise. That changed their energies by +0.15 eV at +6, +0.32 eV at +5, +0.12 eV at +4, +0.05 eV at +3, +0.04 eV at +2, +0.03 eV at +1, −0.01 eV at 0, +0.14 eV at −1 and +0.12 eV at −2. DD-RSH-CAM wasn't run in that cell, and its energies at those charges are given the same changes. Any other charge takes the change of the nearest one that was repeated.", "As the Fermi level rises through the gap, the defect's charge seems to go from +6 to +4, then +2, then 0, then −2. (+6/+4) lies 1.66 eV above the valence-band top and 4.87 eV below the conduction-band bottom. It takes more than one electron at once (negative U), and there the charge +5 lies 0.78 eV higher. (+4/+2) lies 2.38 eV above the valence-band top and 4.14 eV below the conduction-band bottom. It takes more than one electron at once (negative U), and there the charge +3 lies 0.42 eV higher. (+2/0) lies 3.02 eV above the valence-band top and 3.50 eV below the conduction-band bottom. It takes more than one electron at once (negative U), and there the charge +1 lies 0.38 eV higher. (0/−2) isn't settled, and came out 6.10 eV above the valence-band top and 0.43 eV below the conduction-band bottom. It takes more than one electron at once, but there the charge −1 lies 0.10 eV higher, so near that a negative U isn't shown.", "Counting from the valence-band top, the study from r²SCAN's energies, in HSE06's gap of 5.4 eV, has (+6/+4) at 0.80 eV; (+4/+2) at 1.50 eV; (+2/0) at 2.22 eV; (0/−2) at 5.29 eV. That puts (+6/+4) 4.58 eV, (+4/+2) 3.88 eV, (+2/0) 3.15 eV and (0/−2) 0.09 eV below HSE06's conduction-band bottom. Not all of that study's levels are settled.", "The defect's own relaxation in DD-RSH-CAM gained 0.24 eV at +6, 0.28 eV at +5, 0.16 eV at +4, 0.10 eV at +3, 0.16 eV at +2, 0.09 eV at +1, 0.06 eV at 0, 0.07 eV at −1 and 0.06 eV at −2.", "The following capture's numbers are only for information, and aren't settled, since one of its two states isn't counted as stable. At a charge of +1 the defect can capture a hole from the valence-band top, which frees 3.40 eV. The atoms then move, by 5.5 amu^½ Å in mass-weighted distance, and give 2.08 eV to phonons, so the emission peaks at 1.32 eV. Of that relaxation, 0.32 eV is the correction for the cell's size, mostly for the ions' polarisation beyond it. The motion and its forces are only those within the cell. By the forces that set off that motion, the phonons' mean energy is 38 meV, and so the Huang–Rhys factor is 54. That makes the band 0.66 eV wide at half its height in the cold, and 0.84 eV at 300 K. The two states' parabolas cross 0.21 eV up, which is the classical barrier to capture without light. Any error in DD-RSH-CAM's gap passes into these energies. This capture is at the level (+2/+1), 3.40 eV above the valence-band top and 3.13 eV below the conduction-band bottom. That isn't among the levels above, since the state at a charge of +1 misses being stable by 0.38 eV where it comes nearest.", "At a charge of +6 the correction for the cell's size is 3.0 eV. It takes the charge as a point, and hasn't been tested here at so high a charge, so what rests on that state is less sure than usual."]}, "run_times": ["HSE06 single point, with a search for lower states, in our DFT code, 2 runs (72 atoms): 518 to 525 s each on 8 vCPUs (AMD EPYC).", "HSE06 relaxation, with a search for lower states, in our DFT code, 10 runs (72 atoms): 307 to 4,309 s each on 8 vCPUs (AMD EPYC, Intel Xeon).", "HSE06 band edges of the host in our DFT code (12 atoms): 26 s on 16 vCPUs (AMD EPYC).", "HSE06 relaxation of the host's own cell in our DFT code (12 atoms): 180 s on 8 vCPUs (Intel Xeon).", "HSE06 band edges of the host in our DFT code (12 atoms): 40 s on 8 vCPUs (AMD EPYC).", "DD-RSH-CAM single point, with a search for lower states, in our DFT code, 2 runs (72 atoms): 274 to 738 s each on 8 vCPUs (AMD EPYC).", "DD-RSH-CAM relaxation, with a search for lower states, in our DFT code, 10 runs (72 atoms): 609 to 6,150 s each on 8 vCPUs (AMD EPYC, Intel Xeon).", "DD-RSH-CAM band edges of the host in our DFT code (12 atoms): 32 s on 16 vCPUs (AMD EPYC).", "DD-RSH-CAM relaxation of the host's own cell in our DFT code (12 atoms): 278 s on 8 vCPUs (Intel Xeon).", "DD-RSH-CAM band edges of the host in our DFT code (12 atoms): 132 s on 8 vCPUs (AMD EPYC).", "HSE06 single point of a reference in our DFT code, 2 runs (2 to 3 atoms): 10 to 26 s each on 8 vCPUs (AMD EPYC).", "r²SCAN single point, with a search for lower states, in our DFT code, 6 runs (72 atoms): 38 to 519 s each on 8 vCPUs (AMD EPYC, Intel Xeon).", "r²SCAN single point of a reference in our DFT code, 2 runs (2 to 3 atoms): 4 to 9 s each on 8 vCPUs (AMD EPYC).", "G₀W₀ of the host in our DFT code (12 atoms): 14 s on 16 vCPUs (AMD EPYC).", "G₀W₀ of a doped supercell in our DFT code, 4 runs (72 atoms): 90 to 96 s each on 16 vCPUs (AMD EPYC)."]}